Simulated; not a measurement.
{"formula": "NaAtO2F2", "space_group": "Cmcm", "property": "spin–orbit splittings at the band edges", "method": {"name": "r²SCAN with spin–orbit coupling", "program": "dft", "known_error": "In our tests on 11 semiconductors with no atom heavier than tellurium, r²SCAN's split-off energies were typically 5% under the measured ones (in Carrier and Wei, arXiv:cond-mat/0403409), while its gaps are usually too narrow, and its spin splittings have had only one test against measurement (Sakano et al., arXiv:1205.3005)."}, "notes": ["The bands, and so the gap, were made self-consistent with spin–orbit coupling, with no atom moved.", "The crystal has an inversion, which with time reversal keeps every level twofold, so no band's spins are split.", "Coordinates of k are in the reciprocal axes of the conventional cell.", "The remaining notes are on the crystal's structure and ground state.", "Nearly all the compounds of At from which the hull is built are copies of like elements' compounds, so a missing competing phase is likelier than usual.", "Spin–orbit coupling, left out unless a result names it, is strong in At. In our r²SCAN tests it raised four astatides' formation energies by 0.2 eV per At atom, lowered KAtF₄'s by as much, and narrowed the astatides' gaps by up to 0.9 eV.", "The gap in r²SCAN is typically 20 to 30% too narrow, by our tests.", "With spin–orbit coupling a gap in r²SCAN is usually too narrow, so it needn't be nearer the real one than the gap without."], "values": {"r²SCAN_gap_without_the_coupling_eV": 4.19, "r²SCAN_gap_with_the_coupling_eV": 3.65, "valence_top_at": "near k = (0.5, 0.5, 0.49)", "conduction_bottom_at": "near k = (0.58, 0, 0)", "valence_spin_splitting_meV": 0, "valence_spin_splitting_coefficient_α_eV_Å": 0, "conduction_spin_splitting_meV": 0, "conduction_spin_splitting_coefficient_α_eV_Å": 0}, "structure": {"cell": {"a": 7.19, "b": 7.287, "c": 7.139}, "sites": [["Na", "4a", 0, 0, 0], ["At", "4c", 0, 0.4871, 0.25], ["O", "8f", 0, 0.3141, 0.0477], ["F", "8g", 0.2057, 0.979, 0.25]], "relaxed_in": "r²SCAN", "starting_structure": "a guess, made by putting other elements into another crystal's structure, with its cell estimated from like compounds, by learned potentials and a fit to DFT's volumes"}, "ground_state": {"method": "r²SCAN", "program": "dft", "energy_above_hull_meV_per_atom": 0, "magnetic_order": "none"}, "notes_on_the_results": {"notes": ["Without the coupling, neither edge is a threefold level that lies clear of the other bands, so no split-off energy is given."]}, "run_times": {"this_property": ["r²SCAN+SOC single point with band energies (12 atoms, 72 k-points, with a search for the band edges over many further k-points): 2.9 min on 16 vCPUs (Intel Xeon)."]}}